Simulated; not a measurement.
{"material": "amorphous Zn₅₁Al₃₅Ga₇Mg₇ oxide", "nominal_atomic_percent": {"Al": 15.84, "Ga": 3.17, "Mg": 3.17, "O": 54.75, "Zn": 23.08}, "how_its_cells_were_made": "The learned potential PET-MAD-S 1.6 cooled 6 melts of about 96 atoms (starting temperature 3100 to 3500 K) at 71 to 210 K/ps, with its pressure corrected to DFT's, to 45% of their starting temperature, and then to 300 K in a few ps. VASP, in r²SCAN+rVV10 without spin, then relaxed each glass's atoms and volume at 0 K. Springs kept the hot anions from pairing. So fast a quench leaves more disorder than a real glass has, and the composition may really crystallise or unmix.", "cell": "Number 5 of 6. One cell's values scatter about the glass's.", "atoms_in_the_cell": {"Al": 15, "Ga": 3, "Mg": 3, "O": 52, "Zn": 22}, "structure": {"method": "A learned potential's quench, last relaxed in r²SCAN+rVV10 by our DFT code.", "cubic_cell_side_angstrom": 10.614, "positions_angstrom": {"Al": [[7.38, 2.17, 7.77], [7.32, 9.79, 7.6], [7.11, 3.98, 4.98], [2.08, 5.93, 4.01], [1.92, 6.58, 10.14], [4.54, 2.95, 6.89], [4.56, 8.54, 6.01], [0.88, 5.84, 6.96], [10.56, 0.48, 7.71], [0.3, 1.62, 0.01], [6.8, 6.86, 6.19], [9.5, 3.25, 6.04], [9.51, 8.27, 7.59], [2.49, 8.97, 3.52], [0.29, 0.35, 2.43]], "Ga": [[5.01, 6.12, 0.51], [3.26, 1.72, 1.16], [0.5, 9.16, 10.27]], "Mg": [[7.38, 6.05, 3.09], [1.58, 2.9, 3.05], [7.9, 0.72, 0.03]], "O": [[7.33, 9.95, 1.5], [2.15, 8.35, 9.99], [7.86, 3.44, 6.65], [1.4, 5.74, 8.64], [3.33, 3.97, 7.57], [6.55, 4.21, 3.19], [3.71, 8.53, 2.39], [0.2, 7.48, 6.76], [8.44, 1.99, 9.14], [3.4, 2.7, 10.26], [3.3, 5.74, 0.1], [9.71, 9.93, 3.67], [3.48, 2.57, 2.81], [0.49, 3.13, 9.81], [1.43, 1.47, 1.36], [7.1, 0.76, 6.79], [0.46, 6.43, 0.53], [3.71, 5.62, 3.49], [1.2, 10.39, 6.59], [1.43, 7.57, 3.7], [7.26, 9.9, 9.35], [5.11, 7.86, 10.29], [3.3, 9.23, 5.09], [8.56, 5.22, 8.96], [9.27, 6.57, 3.04], [4.2, 0.19, 0.87], [0.06, 1.8, 3.58], [5.74, 6.16, 7.46], [2.17, 5.84, 5.77], [8.8, 3.48, 4.38], [0.39, 9.41, 1.45], [9.59, 1.18, 1.16], [7.59, 5.74, 5.12], [1.71, 10.53, 3.61], [5.43, 3.57, 5.46], [4.03, 1.4, 6.21], [0.43, 0.28, 9.43], [6.09, 6.76, 1.87], [0.92, 4.74, 3.35], [5.61, 9.29, 7.16], [9.25, 9.98, 7.36], [8.98, 4.05, 1.25], [10.34, 4.76, 6.24], [5.81, 2.89, 8.18], [5.64, 7.59, 5.02], [10.24, 1.81, 6.58], [6.47, 1.99, 0.77], [6.35, 0.49, 3.78], [6.01, 4.7, 10.48], [9.87, 8.18, 9.31], [7.86, 7.96, 7.05], [3.5, 7.7, 7.21]], "Zn": [[1.83, 8.55, 6.63], [9.69, 5.48, 4.57], [6.7, 4.96, 8.64], [6.66, 8.81, 0.21], [4.79, 7.2, 3.24], [5.0, 7.94, 8.46], [10.49, 0.44, 5.08], [7.91, 10.2, 3.3], [5.71, 0.88, 5.46], [9.72, 6.33, 9.82], [5.73, 0.54, 1.96], [2.63, 0.51, 5.35], [5.26, 2.78, 10.06], [10.37, 5.31, 1.86], [3.58, 9.02, 0.55], [3.75, 5.73, 6.96], [4.62, 3.91, 3.57], [10.34, 8.15, 2.84], [2.25, 3.85, 9.22], [9.23, 3.64, 9.82], [7.0, 3.75, 1.35], [9.24, 2.68, 2.62]]}}, "density": {"method": "The volume that VASP's r²SCAN+rVV10 gave after the learned potential's quench.", "known_error": "It was 4% from the measured density (root mean square) in 45 oxide glasses and dense films.", "g_per_cm3": 4.11}, "thermal_conductivity": {"method": "Calculated by the harmonic theory of Allen and Feldman, in r²SCAN+rVV10 without spin, by our plane-wave PAW DFT code. That relaxed the cell's atoms again at its volume, to 0.003 eV/Å, and found its force constants by perturbation theory, at 500 eV and Γ. They were interpolated to 4×4×4 wavevectors, with the long-ranged forces of the Born charges. A mode's diffusivity sums its couplings to the others by the heat flux, and we gave that sum's delta function a Gaussian's standard deviation of 1.2 meV, which is four spacings of the lower half of the modes. The modes have Bose–Einstein statistics, and the structure is frozen at every temperature. Anharmonicity, the long free paths of sound waves, any electrons' heat and a film's interfaces are left out.", "known_error": "It usually reads low, and it failed its check on films. For about 55 bulk oxide glasses at room temperature, it gave a median 0.8 of the measured value, and 0.65 to 1.1 for eight in ten. About a quarter of those were measured as diffusivities, which we multiplied by our own heat capacities. For 19 oxide and nitride films the median was 0.8 too, but that range was 0.5 to 1.6, and it predicted the changes between one laboratory's films no better than assuming none. In–Zn and In–Ga–Zn oxides read 0.45 to 0.75, and no oxide of Hf or Zr could be checked. Other temperatures are nearly unchecked, and the cold values can be much lower still, as Si₃N₄'s was at 100 K.", "at_300_k_w_per_m_k": 0.805, "along_x_y_and_z_at_300_k_w_per_m_k": [0.806, 0.838, 0.772], "by_temperature_w_per_m_k": {"100 K": 0.431, "150 K": 0.58, "200 K": 0.683, "250 K": 0.754, "300 K": 0.805, "400 K": 0.869, "500 K": 0.905, "600 K": 0.926}}, "dielectric_response": {"method": "Perturbation theory in r²SCAN+rVV10 by our DFT code, on a shifted 2×2×2 mesh, with the ions' part from the harmonic modes at Γ. One soft mode can dominate that part in a cell.", "known_error": "These weren't themselves checked against measurements. In 356 oxide cells both constants were a median 2% above those of a method in VASP, whose static constant erred by about 25% against measured oxides. That one was 1.6 to 1.8 times too high for five of nine films with much La or Zr, and only 0.4 to 0.6 of the four highest measured constants, those of Nb₂O₅, SrTa₂O₆, LaLuO₃ and a bismuth borate.", "electronic_dielectric_constant": 3.22, "static_dielectric_constant": 9.52, "mean_born_charges_e": {"Al": 2.68, "Ga": 2.7, "Mg": 1.95, "O": -1.88, "Zn": 1.99}}, "notes_on_the_results": {"remarks": ["1 of the 6 melts showed Bragg peaks at first, and ended amorphous only when cooled again, faster."]}, "run_times": ["r²SCAN+rVV10 relaxation, perturbation theory with a field and Allen–Feldman sums in our DFT code (95 atoms): 398 s on 16 vCPUs (AMD EPYC)."]}